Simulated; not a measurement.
{"formula": "LaNiBi", "space_group": "F-43m", "property": "electronic permittivity and Born charges", "method": {"name": "HSE06 perturbation theory, with the ions held, on the structure from r²SCAN", "program": "dft", "known_error": "In our tests of HSE06 on 19 crystals without moments, the electronic permittivity was typically 2% from the measured one, and at worst 35% too low."}, "notes": ["The indices and the reflectance, at normal incidence, hold well below the gap and above the vibrations, and the polarisability is by Clausius and Mossotti's relation.", "The structure's stability wasn't tested in HSE06.", "The values leave out spin–orbit coupling.", "The remaining notes are on the crystal's structure and ground state.", "Without spin–orbit coupling, the gap in r²SCAN of a compound of Pb, Bi or Po can be far wider than the real one, as it is in PbTe and Bi₂Te₃.", "With spin–orbit coupling a gap in r²SCAN is usually too narrow, so it needn't be nearer the real one than the gap without."], "caution": "Some of these results are doubtful; see the notes after them.", "values": {"electronic_permittivity": 18.1, "refractive_index": 4.25, "principal_refractive_indices": [4.249, 4.249, 4.249], "birefringence": 0.0, "reflectance_below_the_gap": 0.383, "electronic_polarisability_Å3_per_formula_unit": 15.3, "electronic_permittivity_tensor": [[18.1, 0, 0], [0, 18.1, 0], [0, 0, 18.1]], "born_charges_e": [{"site": "La", "mean": 2.38}, {"site": "Ni", "mean": -1.45}, {"site": "Bi", "mean": -0.93}]}, "structure": {"cell": {"a": 6.705}, "sites": [["La", "4a", 0, 0, 0], ["Ni", "4c", 0.25, 0.25, 0.25], ["Bi", "4b", 0.5, 0.5, 0.5]], "relaxed_in": "r²SCAN", "starting_structure": "a calculated one from the Open Quantum Materials Database"}, "ground_state": {"method": "r²SCAN", "program": "dft", "energy_above_hull_meV_per_atom": 115, "magnetic_order": "none"}, "notes_on_the_results": {"notes": ["Where the gap without exact exchange is narrow or closed, as it is here, HSE06's electronic permittivity can be far off.", "The remaining notes are on the crystal's structure and ground state.", "Learned potentials relaxed some other structures of this formula and put them higher, and DFT didn't calculate them, so one may still be lower."]}, "run_times": {"this_property": ["HSE06 single point (3 atoms, 5×5×5 k-mesh): 5 s on 16 vCPUs (AMD EPYC).", "HSE06 DFPT permittivity and Born charges with their ground state (3 atoms, 5×5×5 k-mesh, 8×8×8 non-uniform k-mesh for the field's response in a reduced basis, 3×3×3 k-mesh for the exact exchange in that response): 2.9 min on 16 vCPUs (AMD EPYC).", "Together these used 48 vCPU-minutes."]}}